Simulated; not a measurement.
{"formula": "Ba2BeZrS5", "space_group": "Cmc2_1", "property": "Bader charges", "method": {"name": "r²SCAN+rVV10, with Bader's analysis of the density", "program": "our DFT code", "known_error": "In our tests on over 100 crystals, our DFT code's and VASP's mean charges of an element differed by 0.01 e in the median, and by about 0.3 e at most, in perchlorates, where our DFT code's match a calculation with all the electrons."}, "notes": ["Sites are numbered by element in the order of the structure's list, and are given only where an element's atoms differ by 0.05 e or more.", "A Bader charge is not an oxidation state: in a salt it's usually smaller, and in an alloy it also counts how the atoms share the space.", "Our own script averages the atoms' charges, and gives any maximum of the density on a bond between two like atoms of a non-metal or metalloid to those atoms.", "The remaining notes are on the crystal's structure and ground state.", "The gap in r²SCAN+rVV10 is typically 20 to 30% too narrow, by our tests."], "structure": {"cell": {"a": 3.919, "b": 17.315, "c": 12.8}, "sites": [["Ba", "4a", 0, 0.1182, 0], ["Ba", "4a", 0, 0.1241, 0.3584], ["Be", "4a", 0, 0.4386, 0.2675], ["Zr", "4a", 0, 0.1939, 0.6668], ["S", "4a", 0, 0.0458, 0.6806], ["S", "4a", 0, 0.3035, 0.0345], ["S", "4a", 0, 0.3138, 0.3061], ["S", "4a", 0, 0.3373, 0.6783], ["S", "4a", 0, 0.4966, 0.4058]], "relaxed_in": "r²SCAN+rVV10", "starting_structure": "a calculated one from the Alexandria database"}, "values": {"mean_charges_e": {"Ba": 1.48, "Be": 1.67, "Zr": 2.22, "S": -1.37}, "charges_of_unlike_sites_e": {"S1": -1.44, "S2": -1.25, "S3": -1.39, "S4": -1.27, "S5": -1.48}, "mean_basin_volumes_Å3": {"Ba": 25.3, "Be": 2.3, "Zr": 12.7, "S": 30.3}}, "ground_state": {"method": "r²SCAN+rVV10", "program": "our DFT code", "energy_above_hull_meV_per_atom": 56, "magnetic_order": "none"}, "run_times": {"this_property": ["Our DFT code, r²SCAN+rVV10 single point with Bader charges (18 atoms, 120 k-points): 26 s on 16 vCPUs (Intel Xeon)."]}}